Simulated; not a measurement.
{"formula": "SmMn7O12", "space_group": "Im-3", "property": "orbital make-up of the electronic states", "method": {"name": "r²SCAN+U (U = 1.7 eV on Mn), with Löwdin's projections of the states", "program": "our DFT code", "known_error": "In our tests on eleven compounds of Cr to Ni, VASP's U, which acts on other orbitals than our DFT code's, gave the d states 1 to 9 points more of the valence edge, in one made the lowest empty state another band's, and moved the d states' centre up by up to 0.4 eV and the anion's p down by up to 0.6 in the five where those were compared, while another choice of orbitals often changes a share by 10 to 60% of itself."}, "notes": ["Our DFT code projects the states on free atoms' orbitals, made orthogonal by Löwdin's method, and our own script averages over energy, so counts and shares are approximate.", "A shell's centre is the mean energy of the middle 80% of its filled states, over all its element's atoms, and its marks are the means around their 10% and 90% points. Its count includes its share of the bonds, so a formally empty shell has one too.", "What a shell has below the lowest energy that is counted, as in the 2s bands of N, O and F, is left out, so its count can be short.", "Energies are from the Fermi level, and states are counted down to −12 eV. A shell may have gaps between its marks, so its centre is a mean and needn't be a level. Weight in a distant band can pull a mark far out, and the centre too.", "The U lowers the filled states of the shell that it acts on and raises the empty ones, so these figures depend on its size.", "Densities of states are of both spins, and are converged to about 5%, except beside narrow peaks and in dips. Those at the Fermi level are averaged over about 0.1 eV, so beside a steep edge they take in its tail.", "The rest of the states lies in shells that aren't named, such as most elements' outer s, or in no orbital, as between the atoms. Most metals' empty p shells aren't projected on, so their neighbours' counts and shares take in part of that weight.", "The d shell of Sm is wide enough to take in part of the neighbours' states, so its weight in the filled states and at the Fermi level can be too high.", "The remaining notes are on the crystal's structure and ground state.", "Sm is calculated as trivalent, with its 4f electrons held in the core, so their moment and levels are left out. Its PAW file is pslibrary's, regenerated with an added f projector that was set by agreement with VASP.", "r²SCAN+U can choose the wrong magnetic order, or give one to a crystal that really has none."], "caution": "The crystal's structure or ground state is in some doubt; see the notes after the results.", "values": {"filled_shells": {"Sm 5d": {"electrons_per_atom": 1.2, "centre_eV": -4.84, "lower_mark_eV": -7.1, "upper_mark_eV": -2.6}, "Mn 3d": {"electrons_per_atom": 4.9, "centre_eV": -4.78, "lower_mark_eV": -7.1, "upper_mark_eV": -2.1}, "O 2p": {"electrons_per_atom": 5.1, "centre_eV": -4.66, "lower_mark_eV": -7.0, "upper_mark_eV": -2.4}}, "states_at_the_fermi_level_per_eV_per_atom": 0.15, "mean_states_per_eV_per_atom_in_ranges_from_the_fermi_level": {"−1.5 to 0 eV": 0.13, "−0.3 to 0 eV": 0.13, "0 to 0.3 eV": 0.16, "0 to 1.5 eV": 0.22}, "shares_at_the_fermi_level_percent": {"Mn 3d": 51, "O 2p": 41, "Sm 5d": 1, "the rest": 7}, "states_at_the_fermi_level_per_eV_per_atom_of_its_element": {"Sm 5d": 0.016, "Mn 3d": 0.22, "O 2p": 0.1}}, "structure": {"cell": {"a": 7.451}, "sites": [["Sm", "2a", 0, 0, 0], ["Mn", "6b", 0, 0.5, 0.5], ["Mn", "8c", 0.25, 0.25, 0.25], ["O", "24g", 0, 0.1742, 0.3062]], "relaxed_in": "r²SCAN+U (U = 1.7 eV on Mn)", "starting_structure": "a calculated one from the Open Quantum Materials Database"}, "ground_state": {"method": "r²SCAN+U", "program": "our DFT code", "energy_above_hull_meV_per_atom": 27, "magnetic_order_without_4f_moments": "ferromagnetic", "kind_of_order_is_decided_in_this_method": false}, "notes_on_the_results": {"notes": ["Within 1.5 eV of the Fermi level the density of states, per eV and atom and averaged over about 0.1 eV, is highest (0.32) at +1.00 eV. Unaveraged, it is under 0.002, as in a gap or a very light band, from about −1.87 to −1.37 eV.", "The remaining notes are on the crystal's structure and ground state.", "The Mn ions lie on a symmetry axis and, by a rough count from the net moment, may have their d level partly filled, and no run started from a Jahn–Teller distortion that alternates from ion to ion. So r²SCAN+U could have missed a gap that needs such a distortion, or an order of the orbitals or charges.", "The electrons with a U may settle in several states, and this is the lowest that a search found in this cell.", "The crystal comes out as a metal with its U, which suits insulators: a U favours moments, and an order of charges or orbitals that would open a gap can be missed."]}, "run_times": {"this_property": ["Our DFT code, r²SCAN+U single point with density of states (20 atoms, 7×7×7 k-mesh, 13×13×13 k-mesh for the density of states, spin-polarised): 49 s on 16 vCPUs (AMD EPYC)."]}}